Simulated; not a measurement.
{"formula": "YFe4Si", "space_group": "Cmmm", "property": "surface energy and work function", "of": {"face": "(0 1 0)", "terminations": ["Fe, with 2 Fe at 0.70 Å beneath it as cut", "YSi, with Fe at 1.48 Å beneath it as cut"]}, "method": {"name": "r²SCAN on a slab", "program": "dft", "known_error": "In our r²SCAN tests on four faces of Fe and Ni, work functions were 0.25 to 1.0 eV too low, and Fe's mean surface energy matched measurement; other magnets' are untested."}, "notes": ["The slab was started in the crystal's magnetic order, and no other was tried at the face.", "The surface stress is rough: in our test on one face of a metal, it went from 0.8 to 1.9 N/m with the mesh and the thickness.", "The moments are sizes, for each element's outermost atoms, however deep those lie. Each is within a sphere whose radius is about 0.4 of its atom's shortest bond, so a change in that bond at the face changes the value by that alone.", "The cut breaks 34.9 Y–Fe (2.88 to 3.21 Å), 19.9 Fe–Si (2.48 to 2.52 Å) and 5.0 Fe–Fe (2.95 Å) bonds per nm², for the two new faces together.", "The slab's two sides differ, so its energy and stress are their means, and any pair of numbers is in the order of the terminations.", "The slab is bare and stoichiometric. A learned potential (PET-OMat) chose its cut and starting positions, from which r²SCAN relaxed it, with its middle held. A reconstruction may have been missed, and no other thickness was tried.", "The remaining notes are on the crystal's structure and ground state.", "r²SCAN puts the magnetic metals Cr, Fe and Co too low in energy beside many of their compounds, so one that has been made can seem unstable, most of all where that element is among its competing phases.", "r²SCAN can give a metal moments that are too large, or that the real one lacks, and can choose the wrong order."], "values": {"mean_surface_energy_J_per_m2": 1.78, "work_function_eV": [4.12, 3.08], "mean_tensile_surface_stress_averaged_over_directions_N_per_m": 1.5, "outer_atoms_move_out_from_slab_middle_A": [{"Fe": 0.01}, {"Y": -0.04, "Si": -0.1}], "moment_within_spheres_of_topmost_atoms_μB": [{"Fe": 3.04}, {"Fe": 2.61}], "their_moment_within_spheres_in_the_crystal_μB": [{"Fe": 2.57}, {"Fe": 2.57}]}, "structure": {"cell": {"a": 5.047, "b": 8.717, "c": 3.978}, "sites": [["Y", "2a", 0, 0, 0], ["Fe", "4f", 0.25, 0.25, 0.5], ["Fe", "4i", 0, 0.3308, 0], ["Si", "2c", 0.5, 0, 0.5]], "relaxed_in": "r²SCAN", "starting_structure": "a guess, made by putting other elements into another crystal's structure, and relaxing or resizing it with learned potentials", "slab": {"atoms": 24, "thickness_A": 17.4, "surface_cell": {"a": 3.98, "b": 5.05, "gamma": 90.0}}}, "ground_state": {"method": "r²SCAN", "program": "dft", "energy_above_hull_meV_per_atom": 57, "magnetic_order": "antiferromagnetic"}, "run_times": {"this_property": ["The learned potential PET-OMat, first guess at the structure, which DFT may not use (12 atoms): 9 s on 4 vCPUs (AMD EPYC).", "The learned potential PET-OMat, screening and relaxations of candidate slabs, 3 runs (at most 96 atoms): from 28 s (1 face) to 3.1 min (12 faces) on 16 vCPUs, summing to 4.5 min.", "r²SCAN relaxation in a fixed cell, 3 runs (spin-polarised, cell with vacuum): from 58 s (24 atoms, 80 k-points, 5 steps) to 5.6 min (36 atoms, 40 k-points, 6 steps) on 16 vCPUs (AMD EPYC), summing to 7.8 min.", "r²SCAN single point, 6 runs (spin-polarised): from 23 s (12 atoms, 1,309 k-points) to 4.4 min (36 atoms, 84 k-points, cell with vacuum) on 16 vCPUs (AMD EPYC), summing to 9.3 min.", "Together these used 5.8 vCPU-hours.", "These runs were for 3 cuts of its faces together."]}}